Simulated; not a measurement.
{"formula": "SmZnTl", "space_group": "P6_3/mmc", "property": "surface energy and work function", "of": {"face": "(1 1 -2 4)", "termination": "SmZnTl, with SmZnTl at 1.47 Å beneath it as cut"}, "method": {"name": "r²SCAN on a slab", "program": "our DFT code", "known_error": "In our r²SCAN tests, work functions were 0.2 eV too low on average and up to 0.7 (37 faces of 16 crystals), and five elements' mean surface energies within 21% of measurement; compounds' are untested."}, "notes": ["The surface stress is rough: in our test on one face of a metal, it went from 0.8 to 1.9 N/m with the mesh and the thickness.", "The cut breaks 12.3 Sm–Tl (3.30 Å), 12.3 Sm–Zn (3.30 Å), 4.1 Sm–Sm (3.80 Å) and 4.1 Zn–Tl (2.69 Å) bonds per nm², for the two new faces together.", "The slab is bare and stoichiometric. A learned potential (PET-OMat) chose its cut and starting positions, from which r²SCAN relaxed it, with its middle held. A reconstruction may have been missed, and no other thickness was tried.", "The values leave out spin–orbit coupling.", "The remaining notes are on the crystal's structure and ground state.", "A real form can lie above another if it is made at high pressure or temperature. DFT can also misrank two forms, as r²SCAN puts rutile above anatase, and hcp Co above bcc.", "Sm is calculated as trivalent, with its 4f electrons held in the core, so their moment and levels are left out. Its PAW file is pslibrary's, regenerated with an added f projector that was set by agreement with VASP.", "The ground state's values with spin–orbit coupling are our DFT code's without it, plus the changes that VASP finds in r²SCAN, since our DFT code can't add it with our PAW files that hold 4f electrons in the core."], "caution": "Some of these results are doubtful; see the notes after them.", "values": {"surface_energy_J_per_m2": 1.0, "work_function_eV": 3.63, "tensile_surface_stress_averaged_over_directions_N_per_m": 0.5, "outer_atoms_move_out_from_slab_middle_A": {"Zn": -0.36, "Tl": -0.05, "Sm": -0.13}}, "structure": {"cell": {"a": 4.667, "c": 7.591}, "sites": [["Sm", "2a", 0, 0, 0], ["Zn", "2c", "1/3", "2/3", 0.25], ["Tl", "2d", "1/3", "2/3", 0.75]], "relaxed_in": "r²SCAN", "starting_structure": "a calculated one from the Materials Project", "slab": {"atoms": 48, "thickness_A": 11.8, "surface_cell": {"a": 8.08, "b": 12.03, "gamma": 90.0}}}, "ground_state": {"method": "r²SCAN", "program": "our DFT code", "energy_above_hull_meV_per_atom": 48, "magnetic_order_without_4f_moments": "none"}, "notes_on_the_results": {"notes": ["Relaxed in a learned potential, the crystal itself gains a little by distorting, which may have lowered this surface energy by up to 0.07 J/m².", "The remaining notes are on the crystal's structure and ground state.", "The crystal lies 48 meV per atom above another structure of this formula, one from OQMD in space group P6_3mc."]}, "run_times": {"this_property": ["The learned potential PET-OMat, first guess at the structure, which DFT may not use (6 atoms): 9 s on 4 vCPUs (Intel Xeon).", "The learned potential PET-OMat, screening and relaxations of candidate slabs, 4 runs (at most 112 atoms): from 51 s (1 face) to 3.3 min (13 faces) on 16 vCPUs (Intel Xeon), summing to 6.5 min.", "Our DFT code, r²SCAN relaxation in a fixed cell, 7 runs (cell with vacuum): from 55 s (48 atoms, 15 k-points, 5 steps) to 6.6 min (60 atoms, 15 k-points, 9 steps) on 16 vCPUs (AMD EPYC), summing to 21 min.", "Our DFT code, r²SCAN single point, 11 runs: from 26 s (12 atoms, 756 k-points) to 4.0 min (84 atoms, 18 k-points, cell with vacuum) on 16 vCPUs (AMD EPYC), summing to 20 min.", "Our DFT code, r²SCAN single point (6 atoms, 1,512 k-points): 80 s on 4 vCPUs (AMD EPYC).", "Together these used 13 vCPU-hours.", "These runs were for 7 cuts of its faces together."]}}